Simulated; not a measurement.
{"formula": "Pd8Ga2Sb", "space_group": "C2/m", "property": "orbital make-up of the electronic states", "method": {"name": "r²SCAN, with Löwdin's projections of the states", "program": "our DFT code", "known_error": "In our tests on 61 crystals, our DFT code and VASP agreed within 0.05 eV on a centre and 1 point on a share nine times in ten, but another choice of orbitals often changes a share by 10 to 60% of itself, and typically moves a centre by 0.1 eV, or by 0.3 for an early metal's d and 0.7 for a metal's p."}, "notes": ["Our DFT code projects the states on free atoms' orbitals, made orthogonal by Löwdin's method, and our own script averages over energy, so counts and shares are approximate.", "A shell's centre is the mean energy of the middle 80% of its filled states, over all its element's atoms, and its marks are the means around their 10% and 90% points. Its count includes its share of the bonds, so a formally empty shell has one too.", "Energies are from the Fermi level, and states are counted down to −12 eV, or −17 for Ga 4s, Ga 4p, Sb 5s and Sb 5p. A shell may have gaps between its marks, so its centre is a mean and needn't be a level. Weight in a distant band can pull a mark far out, and the centre too.", "Densities of states are of both spins, and are converged to about 5%, except beside narrow peaks and in dips. Those at the Fermi level are averaged over about 0.1 eV, so beside a steep edge they take in its tail.", "The rest of the states lies in shells that aren't named, such as most elements' outer s, or in no orbital, as between the atoms. Most metals' empty p shells aren't projected on, so their neighbours' counts and shares take in part of that weight.", "These states are calculated without spin–orbit coupling, which would split Sb 5p."], "structure": {"cell": {"a": 14.278, "b": 4.08, "c": 6.213, "beta": 109.51}, "sites": [["Pd", "4i", 0.0977, 0, 0.4687], ["Pd", "4i", 0.1741, 0, 0.9405], ["Pd", "4i", 0.3194, 0, 0.7333], ["Pd", "4i", 0.4678, 0, 0.2491], ["Ga", "4i", 0.3034, 0, 0.323], ["Sb", "2a", 0, 0, 0]], "relaxed_in": "r²SCAN", "starting_structure": "a calculated one from the Alexandria database"}, "values": {"filled_shells": {"Pd 4d": {"electrons_per_atom": 9.3, "centre_eV": -2.89, "lower_mark_eV": -4.9, "upper_mark_eV": -1.2}, "Ga 4s": {"electrons_per_atom": 1.2, "centre_eV": -7.15, "lower_mark_eV": -8.6, "upper_mark_eV": -1.8}, "Ga 4p": {"electrons_per_atom": 2.0, "centre_eV": -3.83, "lower_mark_eV": -5.9, "upper_mark_eV": -0.8}, "Sb 5s": {"electrons_per_atom": 1.5, "centre_eV": -10.33, "lower_mark_eV": -11.2, "upper_mark_eV": -3.3}, "Sb 5p": {"electrons_per_atom": 3.2, "centre_eV": -4.48, "lower_mark_eV": -6.0, "upper_mark_eV": -0.9}}, "states_at_the_fermi_level_per_eV_per_atom": 0.38, "mean_states_per_eV_per_atom_in_ranges_from_the_fermi_level": {"−1.5 to 0 eV": 0.85, "−0.3 to 0 eV": 0.38, "0 to 0.3 eV": 0.39, "0 to 1.5 eV": 0.31}, "shares_at_the_fermi_level_percent": {"Pd 4d": 54, "Ga 4p": 17, "Sb 5p": 10, "Ga 4s": 4, "Sb 5s": 2, "the rest": 14}, "states_at_the_fermi_level_per_eV_per_atom_of_its_element": {"Pd 4d": 0.28, "Ga 4s": 0.084, "Ga 4p": 0.35, "Sb 5s": 0.072, "Sb 5p": 0.44}}, "ground_state": {"method": "r²SCAN", "program": "our DFT code", "energy_above_hull_meV_per_atom": 26, "magnetic_order": "none"}, "notes_on_the_results": {"notes": ["Within 1.5 eV of the Fermi level the density of states, per eV and atom and averaged over about 0.1 eV, is highest (1.62) at −1.30 eV. Within 1.5 eV of the Fermi level it is lowest (0.26) at +0.80 eV."]}, "run_times": {"this_property": ["Our DFT code, r²SCAN single point with density of states (11 atoms, 486 k-points, 3,179-point k-mesh for the density of states): 85 s on 16 vCPUs (AMD EPYC)."]}}